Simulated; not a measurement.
{"formula": "Mg(BC4N4)2·2H2O", "space_group": "I-42d", "property": "orbital make-up of the electronic states", "method": {"name": "r²SCAN+rVV10, with Löwdin's projections of the states", "program": "our DFT code", "known_error": "In our tests on 61 crystals, our DFT code and VASP agreed within 0.05 eV on a centre and 1 point on a share nine times in ten, but another choice of orbitals often changes a share by 10 to 60% of itself, and typically moves a centre by 0.1 eV, or by 0.3 for an early metal's d and 0.7 for a metal's p."}, "notes": ["Our DFT code projects the states on free atoms' orbitals, made orthogonal by Löwdin's method, and our own script averages over energy, so counts and shares are approximate.", "A shell's centre is the mean energy of the middle 80% of its filled states, over all its element's atoms, and its marks are the means around their 10% and 90% points. Its count includes its share of the bonds, so a formally empty shell has one too.", "What a shell has below the lowest energy that is counted, as in the 2s bands of N, O and F, is left out, so its count can be short.", "Energies are from the valence-band top, and states are counted down to −12 eV. A shell may have gaps between its marks, so its centre is a mean and needn't be a level. Weight in a distant band can pull a mark far out, and the centre too.", "The shares of the highest filled and the lowest empty state are means over any states that are degenerate with them. Those within 0.3 eV can differ, since a flatter band nearby can outweigh that state.", "The rest of the states lies in shells that aren't named, such as most elements' outer s, or in no orbital, as between the atoms. Most metals' empty p shells aren't projected on, so their neighbours' counts and shares take in part of that weight.", "The remaining notes are on the crystal's structure and ground state.", "The gap in r²SCAN+rVV10 is typically 20 to 30% too narrow, by our tests."], "structure": {"cell": {"a": 12.265, "c": 9.107}, "sites": [["Mg", "4a", 0, 0, 0], ["B", "8d", 0.2882, 0.25, 0.125], ["C", "16e", 0.1395, 0.1976, 0.5], ["C", "16e", 0.1589, 0.7098, 0.3105], ["O", "8c", 0, 0, 0.2222], ["N", "16e", 0.0898, 0.1567, 0.408], ["N", "16e", 0.0962, 0.6471, 0.27], ["H", "16e", 0.0313, 0.0562, 0.2857]], "relaxed_in": "r²SCAN+rVV10", "starting_structure": "a measured one from the Crystallography Open Database"}, "values": {"filled_shells": {"B 2p": {"electrons_per_atom": 2.3, "centre_eV": -5.28, "lower_mark_eV": -6.0, "upper_mark_eV": -2.1}, "C 2p": {"electrons_per_atom": 2.5, "centre_eV": -2.59, "lower_mark_eV": -8.1, "upper_mark_eV": -0.9}, "O 2p": {"electrons_per_atom": 5.1, "centre_eV": -2.35, "lower_mark_eV": -6.2, "upper_mark_eV": 0.0}, "N 2p": {"electrons_per_atom": 3.5, "centre_eV": -1.77, "lower_mark_eV": -3.8, "upper_mark_eV": -0.9}, "H 1s": {"electrons_per_atom": 0.4, "centre_eV": -5.71, "lower_mark_eV": -6.3, "upper_mark_eV": -3.3}}, "shares_within_0.3_eV_of_the_valence_band_top_percent": {"O 2p": 92, "N 2p": 3, "C 2p": 3, "the rest": 2}, "shares_within_0.3_eV_of_the_conduction_band_bottom_percent": {"C 2p": 42, "N 2p": 39, "B 2p": 4, "the rest": 15}, "shares_of_the_highest_filled_state_percent": {"O 2p": 93, "C 2p": 3, "N 2p": 3, "the rest": 2}, "shares_of_the_lowest_empty_state_percent": {"C 2p": 43, "N 2p": 39, "B 2p": 3, "the rest": 14}}, "ground_state": {"method": "r²SCAN+rVV10", "program": "our DFT code", "energy_above_hull_meV_per_atom": 460, "magnetic_order": "none"}, "run_times": {"this_property": ["Our DFT code, r²SCAN+rVV10 single point with density of states (50 atoms, 4×4×4 k-mesh, 8×8×8 k-mesh for the density of states): 2.7 min on 16 vCPUs (Intel Xeon)."]}}